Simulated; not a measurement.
{"formula": "LuScO3", "space_group": "P6_3cm", "property": "electronic permittivity and Born charges", "method": {"name": "HSE06 perturbation theory, with the ions held, on the structure from r²SCAN", "program": "dft", "known_error": "In our tests of HSE06 on 19 crystals without moments, the electronic permittivity was typically 2% from the measured one, and at worst 35% too low."}, "notes": ["The indices and the reflectance, at normal incidence, hold well below the gap and above the vibrations, and the polarisability is by Clausius and Mossotti's relation. A single permittivity is a mean over directions, and the single index and the reflectance follow from the mean electronic permittivity. The principal indices are listed lowest first, and the birefringence is their spread.", "Tensors have x along a and y in the plane of a and b, and a Born tensor is that of the atom at its site's listed position, with a row for each direction of the field. An element's sites are numbered in the structure's order.", "The structure's stability wasn't tested in HSE06.", "The remaining notes are on the crystal's structure and ground state.", "The gap in r²SCAN is typically 20 to 30% too narrow, by our tests."], "structure": {"cell": {"a": 6.082, "c": 12.086}, "sites": [["Lu", "2a", 0, 0, 0], ["Lu", "4b", "1/3", "2/3", 0.0393], ["Sc", "6c", 0.3336, 0, 0.2729], ["O", "2a", 0, 0, 0.3013], ["O", "4b", "1/3", "2/3", 0.2504], ["O", "6c", 0.3055, 0, 0.1037], ["O", "6c", 0.3623, 0, 0.4405]], "relaxed_in": "r²SCAN", "starting_structure": "a calculated one from the Materials Project"}, "values": {"electronic_permittivity": 3.77, "refractive_index": 1.94, "principal_refractive_indices": [1.926, 1.926, 1.975], "birefringence": 0.048, "reflectance_below_the_gap": 0.103, "electronic_polarisability_Å3_per_formula_unit": 7.4, "electronic_permittivity_tensor": [[3.71, 0, 0], [0, 3.71, 0], [0, 0, 3.9]], "born_charges_e": [{"site": "Lu1", "mean": 3.68, "tensor": [[3.81, 0, 0], [0, 3.81, 0], [0, 0, 3.43]]}, {"site": "Lu2", "mean": 3.7, "tensor": [[3.86, 0.05, 0], [-0.05, 3.86, 0], [0, 0, 3.37]]}, {"site": "Sc", "mean": 3.62, "tensor": [[3.19, 0, -0.15], [0, 3.25, 0], [-0.08, 0, 4.42]]}, {"site": "O1", "mean": -2.3, "tensor": [[-2.49, 0, 0], [0, -2.49, 0], [0, 0, -1.92]]}, {"site": "O2", "mean": -2.31, "tensor": [[-2.55, -0.01, 0], [0.01, -2.55, 0], [0, 0, -1.83]]}, {"site": "O3", "mean": -2.51, "tensor": [[-2.3, 0, -0.21], [0, -2.31, 0], [-0.14, 0, -2.91]]}, {"site": "O4", "mean": -2.5, "tensor": [[-2.21, 0, -0.18], [0, -2.25, 0], [-0.11, 0, -3.03]]}]}, "ground_state": {"method": "r²SCAN", "program": "dft", "energy_above_hull_meV_per_atom": 45, "magnetic_order": "none"}, "run_times": {"this_property": ["HSE06 single point (30 atoms, 18 k-points): 65 s on 16 vCPUs (Intel Xeon).", "HSE06 DFPT permittivity and Born charges with their ground state (30 atoms, 18 k-points, further k-points of its own for the field's response): 2.0 min on 32 vCPUs (Intel Xeon).", "Together these used 82 vCPU-minutes."]}}